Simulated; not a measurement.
{"series": "4 layers of WSe₂, stacked as AbA BcB CaC AbA", "what_changes": "the density of added electrons", "about": "These values are gathered from the members' own records, and the series may have further members that aren't given here. A pair of members is compared in the methods that have both. The methods disagree on it if two put it in opposite orders, each by more than any stated margin, and it's otherwise too close to tell if one is within that margin. Signs are counted likewise. A percentage is null where the mean size is within the margin. Agreement between methods doesn't show that they're right.", "quantities": [{"quantity": "the potential's step in the stack, in mV", "methods_and_checks": ["Plane-wave PAW DFT in VASP, for free-standing layers with static nuclei, each in its method's own structure. Each layer's type of structure is assumed, and it may never have been made in that form. A stacking's letters are its planes' sites from the bottom, with capitals for the anions and a space between layers. A step is the electrostatic potential in the vacuum above less that below. With carriers, r²SCAN+rVV10's steps are 38% off those measured in bilayers over one gate, and mostly too high. The atoms are held."], "members": [{"member": "−3×10¹³ electrons/cm²", "r²SCAN+rVV10": -33.7, "rev-vdW-DF2": -39.6, "rev-vdW-DF2 with spin–orbit coupling": -22.1, "LDA": -75.6}, {"member": "−1×10¹³ electrons/cm²", "r²SCAN+rVV10": -90.5, "rev-vdW-DF2": -105.9, "rev-vdW-DF2 with spin–orbit coupling": -62.3, "LDA": -142.9}, {"member": "−0.3×10¹³ electrons/cm²", "r²SCAN+rVV10": -125.5, "rev-vdW-DF2": -142.2, "rev-vdW-DF2 with spin–orbit coupling": -119.0, "LDA": -180.0}, {"member": "0×10¹³ electrons/cm²", "r²SCAN+rVV10": -143.7, "rev-vdW-DF2": -160.5, "rev-vdW-DF2 with spin–orbit coupling": -159.3, "LDA": -198.4}, {"member": "+0.3×10¹³ electrons/cm²", "r²SCAN+rVV10": -120.4, "rev-vdW-DF2": -140.0, "rev-vdW-DF2 with spin–orbit coupling": -137.6, "LDA": -178.5}, {"member": "+1×10¹³ electrons/cm²", "r²SCAN+rVV10": -77.1, "rev-vdW-DF2": -100.2, "rev-vdW-DF2 with spin–orbit coupling": -95.8, "LDA": -138.0}, {"member": "+3×10¹³ electrons/cm²", "r²SCAN+rVV10": -17.6, "rev-vdW-DF2": -33.5, "rev-vdW-DF2 with spin–orbit coupling": -27.7, "LDA": -60.8}], "agreement": {"margin": 0.5, "all methods": {"on_each_member's_sign": {"agree": 7, "disagree": 0}, "on_each_pair's_order": {"agree": 18, "disagree": 3}}, "rev-vdW-DF2 against r²SCAN+rVV10": {"on_each_member's_sign": {"agree": 7, "disagree": 0}, "on_each_pair's_order": {"agree": 21, "disagree": 0}, "mean_difference": -16.2, "mean_absolute_difference_as_percent_of_the_mean_size": 18.6, "mean_absolute_difference_in_changes_between_members_as_percent_of_their_mean_size": 10.1}, "rev-vdW-DF2 with spin–orbit coupling against r²SCAN+rVV10": {"on_each_member's_sign": {"agree": 7, "disagree": 0}, "on_each_pair's_order": {"agree": 18, "disagree": 3}, "mean_difference": -2.19, "mean_absolute_difference_as_percent_of_the_mean_size": 17.7, "mean_absolute_difference_in_changes_between_members_as_percent_of_their_mean_size": 36.4}, "LDA against r²SCAN+rVV10": {"on_each_member's_sign": {"agree": 7, "disagree": 0}, "on_each_pair's_order": {"agree": 21, "disagree": 0}, "mean_difference": -52.2, "mean_absolute_difference_as_percent_of_the_mean_size": 60.1, "mean_absolute_difference_in_changes_between_members_as_percent_of_their_mean_size": 14.7}}}]}